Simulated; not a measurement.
{"title": "A matched pair for the selective deposition of HfO₂: Hf(NMe₂)₄, with BuSH as the inhibitor, on W(110) and on GaN", "precursor": "Hf(NMe₂)₄ [tetrakis(dimethylamido)hafnium]", "inhibitor": "BuSH [butanethiol]", "co-reactant": "H₂O [water]", "series": ["Selective deposition: Hf(NMe₂)₄ [tetrakis(dimethylamido)hafnium], after BuSH [butanethiol], on two surfaces. The first is bare W(110), and the second is each member in turn"], "method": "Plane-wave PAW DFT, on periodic slabs. Learned potentials quenched any glass and proposed the poses and paths, and r²SCAN+rVV10 refined the lowest, so it gives the structures, bond lengths and charges. The other functionals' energies are single points on those structures, with hybrids only where the slab has a gap. A lower pose or path may exist, and only a few sorts of first reaction were searched. On a layer those were up to three sorts at what is left of the surface, and one attack on the inhibitor.", "known_errors": "Such calculations failed our test of whether they predict a measured selectivity. A kinetic rule, which we fixed beforehand, turned their energies into a call of growth on one surface, on the other, or with no selectivity. It was right for 22 of 50 published cases (44%), where always saying “no selectivity” is right for 25. Of the 25 selective cases it got 6 and had 3 backwards, and it called 9 of the other 25 selective. Where all the functionals agreed it was right for 19 of 38. On 24 further cases it got 11, as does that same guess. This tests the slabs, the energies and that rule together, and says nothing of any one energy's accuracy. The simpler comparisons of rates that are given here weren't tested themselves, and neither they nor the methods' agreement should be read as a forecast of whether or where a film grows. Each surface is one small, ideal patch, which is taken to stay as it is. A rate is that of the most reactive site that was found, however scarce, so a face with few such sites can seem as reactive as one with many. Steps, grain boundaries, dirt, later reactions, the precursor's decomposition in the gas and the growth of nuclei are left out, so a ratio of first steps' rates isn't a film's selectivity. This method's transition states missed our check against measurements: r²SCAN+rVV10 put 18 of 19, mostly of small molecules on silicon and metals, lower against the gas than experiments do, and was off by 0.38 eV on average (76% of their mean size, or 3.7 decades in a rate at 250 °C), and rev-vdW-DF2 by 0.30 eV (59%). A second check judged r²SCAN+rVV10's mean errors by pass marks that we fixed beforehand. Its measurements are mostly of small molecules, and its desorptions mostly of weakly bound ones, near 200 K. The 55 free-energy barriers to desorption from metals were 22% off, mostly too high, which passes, but is no better than guessing one value for all (rev-vdW-DF2 was 30% off, mostly too low, and misses). Without Au and Ag r²SCAN+rVV10's error is 32%, which would miss. The 31 on bare oxides and graphite were 18% off, which passes (rev-vdW-DF2 was 29% off, and misses). The 20 prefactors of desorption were 1.5 decades off, mostly too high, which only just passes, but is no better than guessing one value for all. The 16 free-energy barriers to a first reaction on metals were 26% off, mostly too low, which misses (rev-vdW-DF2 was 26% off, mostly too low, and misses). The 14 free-energy barriers to a layer's decomposition on metals were 51% off, mostly too high, which misses, and is no better than guessing one value for all (rev-vdW-DF2 was 50% off, and misses). The worst was four times too high, in a perfect layer that left its fragments no free site, and 3 more layers gave no value. The 10 chances that a precursor reacts at a collision were 4.2 decades off, too high in 8, which misses, and is no better than guessing one value for all (rev-vdW-DF2 was 4.0 decades off, too high in 8, and misses). About half of those references are our estimates from the dose that saturates a face, whereas the calculation is for its best site. The 12 chances that H₂ or CH₄ reacts at a collision with a metal were 1.6 decades off, too high in 12, which passes (rev-vdW-DF2 was 1.0 decades off, too high in 10, and passes). The 43 full layers' densities were 27% off, which misses. On metals the outcome was right for 42 of 43 molecules that react on heating, and 18 of 27 that leave whole, which misses. Another 5 of its slowest cases hadn't ended. No rate was checked for a precursor of Mo, Ru or Hf, on a native oxide, or for any precursor on a layer. The GaN slab isn't in its lowest form. The values here count from the slab as it was prepared, unless they say otherwise.", "definitions": "Energies are electronic ones, in eV, with no zero-point term. A binding energy, a top and a reaction energy count from the surface and the molecule apart, and are negative where they lie lower. A reaction's top is its highest saddle, or what stands in for one, and its products may lie higher still. Its barrier is that top above the whole molecule's bound state, as it's given. No barrier was searched between that state and the gas or a path's start, so the desorption barrier is taken as the binding's size. A reaction's values are those of the site where its path was followed, and its product may lie lower at another. A table of the fastest reaction's rates takes each method's own fastest at each temperature. But on a layer each reaction's way in from the gas was followed too, and gives the top where it's the harder step. A layer's loss counts from the intact layer, with any co-reactant apart. It's that of one of the better-held molecules, so a weaker one may go sooner, and the last ones later. A method that has no value for it is given r²SCAN+rVV10's in the fates. Those and the uptakes are a freshly dosed layer's, before any co-reactant. A star marks what is bound to the surface, and ·H a molecule or ligand that has taken up a hydrogen.", "rates": {"about": "Rates are by transition-state theory, from each named method's energies on r²SCAN+rVV10's structures, with a value for each temperature. The spread is the range of the methods' logarithms. rev-vdW-DF2 and optB88-vdW are close kin, so their agreement shows little. Gases are ideal, with their translation, rigid rotation, symmetry number and spin. Calculated vibrations are r²SCAN+rVV10's harmonic ones, of the whole molecule and of the surface's light atoms that it engages. A small imaginary one counts as real, and any under 50 cm⁻¹ is raised to that. Estimated vibrations come from a rule of ours, which turns a gas's rigid motions into soft vibrations and is fitted to calculated ones, so their prefactors are only typical ones. On 919 calculated states, most of them outside that fit, it misses the free energy's thermal part by 12% on average (about 13-fold in a rate at 280 °C), and by far more with bulky ligands, so it's shifted to match a like calculated state where there is one. For a bulky precursor that is bonded or reacting on an insulator's layer, that shift instead comes from fits of ours to how tightly its structure is held, made on about 4,000 calculated states. With each face left out in turn, they miss those states' thermal part by 5% on average (about threefold in a rate at 250 °C). They're less sure in the most crowded states, and at a top that is no saddle. On a conductor's layer the same fits are used, and are less sure, since they were made on insulators. They're corrected there by half of their mean miss on the clean face, for that precursor or else for others. Every site is taken to cover 0.2 nm², to match the calculated one, to ignore its neighbours and to trap each molecule that strikes it while it's empty. Desorption follows from that by detailed balance. “At once” marks a constant over kT/h, about 10¹³ s⁻¹, where this theory fails and no spread is given. A reaction's rate is how fast an unreacted site is converted for good, if that were its only reaction. A product can fall back until its by-product leaves, or until a further step uses it up, which is assumed to take a second. Only the time that a site spends unreacted is counted, so a rate can exceed that step's. A reaction with no barrier, whose product lies below the bound molecule, is taken straight from the gas, with no wait as that molecule, so its rate is an upper limit. A layer's group that leaves as a molecule counts as lost only once it's in the gas. An H atom that splits off an arriving molecule on a metal is assumed not to return. The rate includes the wait for a molecule, so it can't exceed the collisions, and methods that all reach that limit may still differ on the barrier. Tunnelling, other conformers and a weakly bound molecule's free gliding are left out, so the spread isn't the whole error. These are single steps on an ideal face, and not rates of growth.", "celsius": [150, 250, 350], "pressures_Pa": {"precursor": 10, "inhibitor": 100, "co-reactant": 100}}, "surfaces": {"W(110)": {"is": "bare W(110)", "work_function_eV": {"r²SCAN+rVV10": 4.99}}, "GaN": {"is": "GaN(0001), with OH on three in four of the top Ga atoms and H₂O on the rest", "note": "The slab is undoped, so the field of the crystal's spontaneous polarisation isn't screened by carriers.", "slab's_band_edges_from_the_vacuum_eV": {"r²SCAN+rVV10": {"highest_filled": -6.6, "lowest_empty": -3.56}, "HSE06-D3(BJ)": {"highest_filled": -7.2, "lowest_empty": -3.44}}}}, "precursor_on_the_clean_surfaces": {"W(110)": {"cell": "1.13 nm², 64 atoms before the gas, 3×3 k-points and 510 eV", "whole_molecule": {"held_by": "3 bonds between its Hf and the face's W and 3 bonds between its N and the face's W", "shortest_distances_Å": {"its Hf to the face's W": 2.97, "its N to the face's W": 2.3}, "its_most_stretched_bond": "Hf–N, by 7%", "bader_charge_of_the_bound_molecule_e": -0.37, "binding_energy_eV": {"r²SCAN+rVV10": -4.02, "rev-vdW-DF2": -3.41, "optB88-vdW": -3.36, "spread": "0.66 eV (16%)"}, "vibrations": "calculated", "desorption": {"log10_prefactor_per_second_at_250_C": 23.8, "log10_rate_constant_per_second": {"r²SCAN+rVV10": [-23.7, -14.6, -8.5], "rev-vdW-DF2": [-16.6, -8.8, -3.6], "optB88-vdW": [-15.9, -8.3, -3.2], "spread": [7.8, 6.3, 5.3]}}}, "fastest_reaction_by_r²SCAN+rVV10_at_250_C": {"equation": "Hf(NMe₂)₄ → C₈H₂₃HfN₄* + H*, by C–H scission", "sort": "scission of one of its C–H bonds", "lengths_at_its_top_Å": {"C–H, parting": 1.48}, "bader_charge_of_the_gas's_atoms_at_its_end_e": -1.24, "reaction_energy_eV": {"r²SCAN+rVV10": -4.89, "rev-vdW-DF2": -4.13, "optB88-vdW": -3.96, "spread": "0.93 eV (19%)"}, "vibrations": "calculated", "log10_prefactor_per_second_at_250_C": 13.2}, "other_reactions": [{"equation": "Hf(NMe₂)₄ → Hf(NMe₂)₃* + NMe₂*", "doubts": ["Some of these results are doubtful; see the notes after them."], "r²SCAN+rVV10": {"reaction_energy_eV": -4.24}, "notes_on_the_results": {"doubts": ["At 250 °C its product mostly falls back.", "One of its bonds parts where no saddle was located, so its saddle is that of another stage."]}}]}, "GaN": {"cell": "1.05 nm², 132 atoms before the gas, 2×2 k-points and 540 eV", "doubts": ["Some of these results are doubtful; see the notes after them."], "whole_molecule": {"held_by": "1 bond between its Hf and the face's O and 3 hydrogen bonds between its N and the face's H", "shortest_distances_Å": {"its Hf to the face's O": 2.45, "its N to the face's H": 1.65}, "its_most_stretched_bond": "Hf–N, by 4%", "bader_charge_of_the_bound_molecule_e": 0.14, "binding_energy_eV": {"r²SCAN+rVV10": -1.1, "rev-vdW-DF2": -0.78, "optB88-vdW": -1.16, "HSE06-D3(BJ)": -1.0, "spread": "0.38 eV (35%)"}, "vibrations": "calculated", "desorption": {"log10_prefactor_per_second_at_250_C": 22.8, "log10_rate_constant_per_second": {"r²SCAN+rVV10": [10.6, 13.0, "at once"], "rev-vdW-DF2": ["at once", "at once", "at once"], "optB88-vdW": [10.0, 12.4, "at once"], "HSE06-D3(BJ)": [11.8, "at once", "at once"]}}}, "fastest_reaction_by_r²SCAN+rVV10_at_250_C": {"equation": "O–H* + Hf(NMe₂)₄ → O–Hf(NMe₂)₃* + HNMe₂, with further changes of bonds", "doubts": ["Some of these results are doubtful; see the notes after them."], "sort": "exchange of its NMe₂ with the face's O–H", "lengths_at_its_top_Å": {"O–H, parting": 1.17, "H–N, forming": 1.39, "Hf–O, forming": 2.32}, "reaction_energy_with_the_by_product_in_the_gas_eV": {"r²SCAN+rVV10": -4.04, "rev-vdW-DF2": -3.57, "optB88-vdW": -3.93, "HSE06-D3(BJ)": -4.02, "spread": "0.47 eV (12%)"}, "the_same_with_the_product_settled_to_a_lower_form_which_the_rates_do_not_use_eV": {"r²SCAN+rVV10": -4.3, "rev-vdW-DF2": -3.81, "optB88-vdW": -4.18, "HSE06-D3(BJ)": -4.27, "spread": "0.49 eV (11%)"}, "desorption_barrier_of_the_by_product_eV": "The products lie under 0.1 eV higher apart than where the path ended, which may be a strained state.", "vibrations": "calculated", "log10_prefactor_per_second_at_250_C": 12.7, "notes_on_the_results": {"doubts": ["Another proposed path, which might be lower, came to nothing in DFT.", "Bonds other than its own changed too, and the energies include that."]}}, "notes_on_the_results": {"doubts": ["The search for poses also met a reacted state (Hf(NMe₂)₄ → HfC₈H₂₄N₄(H₂)*, with what it took from the face in brackets) at about -3.1 eV in r²SCAN+rVV10, below the bound molecule and every product on the surface that is given. No path to it is given, so the molecule may be held more firmly than these values and rates suggest."]}}}, "inhibitor_on_the_clean_surfaces": {"W(110)": {"cell": "1.13 nm², 64 atoms before the gas, 3×3 k-points and 510 eV", "whole_molecule": {"held_by": "2 bonds between its S and the face's W", "shortest_distances_Å": {"its S to the face's W": 2.42}, "bader_charge_of_the_bound_molecule_e": -0.22, "binding_energy_eV": {"r²SCAN+rVV10": -2.16, "rev-vdW-DF2": -1.87, "optB88-vdW": -1.83, "spread": "0.33 eV (15%)"}, "vibrations": "calculated", "desorption": {"log10_prefactor_per_second_at_250_C": 18.3, "log10_rate_constant_per_second": {"r²SCAN+rVV10": [-6.5, -1.8, 1.4], "rev-vdW-DF2": [-3.0, 1.1, 3.8], "optB88-vdW": [-2.5, 1.5, 4.2], "spread": [4.0, 3.3, 2.8]}}}, "fastest_reaction_by_r²SCAN+rVV10_at_250_C": {"equation": "BuSH → SBu* + H*, by S–H scission", "doubts": ["Some of these results are doubtful; see the notes after them."], "sort": "scission of its S–H bond", "bader_charge_of_the_gas's_atoms_at_its_end_e": -1.09, "reaction_energy_eV": {"r²SCAN+rVV10": -3.86, "rev-vdW-DF2": -3.41, "optB88-vdW": -3.32, "spread": "0.54 eV (14%)"}, "vibrations": "calculated", "notes_on_the_results": {"doubts": ["No barrier was found on the path to its product, so its rate is an upper limit."]}}, "other_reactions": [{"equation": "BuSH → C₄H₉* + S* + H*, in which further bonds part too", "doubts": ["Some of these results are doubtful; see the notes after them."], "r²SCAN+rVV10": {"reaction_energy_eV": -5.55}, "notes_on_the_results": {"doubts": ["Bonds other than its own changed too, and the energies include that.", "A path with a saddle 0.62 eV lower was passed over, for its poorer product or its other stages.", "Its reaction energy is that of a lower form of the product, to which no way was calculated."]}}]}, "GaN": {"cell": "1.05 nm², 132 atoms before the gas, 2×2 k-points and 540 eV", "whole_molecule": {"held_by": "1 hydrogen bond between its S and the face's H and 1 hydrogen bond between its H and the face's O", "shortest_distances_Å": {"its S to the face's H": 2.25, "its H to the face's O": 2.01}, "bader_charge_of_the_bound_molecule_e": 0.03, "binding_energy_eV": {"r²SCAN+rVV10": -0.66, "rev-vdW-DF2": -0.58, "optB88-vdW": -0.75, "HSE06-D3(BJ)": -0.67, "ωB97M-V": -0.61, "spread": "0.17 eV (26%)"}, "vibrations": "calculated", "desorption": {"log10_prefactor_per_second_at_250_C": 17.3, "log10_rate_constant_per_second": {"r²SCAN+rVV10": [10.8, 12.1, 12.9], "rev-vdW-DF2": [11.7, 12.8, "at once"], "optB88-vdW": [9.7, 11.2, 12.2], "HSE06-D3(BJ)": [10.6, 11.9, 12.8], "ωB97M-V": [11.4, 12.5, "at once"], "spread": [2.0, 1.6, null]}}}, "fastest_reaction_by_r²SCAN+rVV10_at_250_C": {"equation": "OH* + BuSH → SBu* + H₂O", "sort": "condensation of its S–H with the face's O–H group", "lengths_at_its_top_Å": {"S–H, parting": 1.95, "H–O, forming": 0.99, "Ga–S, forming": 2.92}, "desorption_barrier_of_the_by_product_eV": {"r²SCAN+rVV10": 0.56, "rev-vdW-DF2": 0.5, "optB88-vdW": 0.53, "HSE06-D3(BJ)": 0.51, "ωB97M-V": 0.46, "spread": "0.10 eV (18%)"}, "vibrations": "calculated", "log10_prefactor_per_second_at_250_C": 10.6, "notes_on_the_results": {"doubts": ["A path with a saddle 0.56 eV lower was passed over, for its poorer product or its other stages."]}}}}, "inhibitor_layers": {"W(110)": {"form": "a layer of C₄H₉S from BuSH, held by S–W bonds (BuSH → C₄H₉S* + ½ H₂)", "molecules_in_the_cell": 9, "molecules_per_nm2": 6.1, "height_Å": 8.1, "bonds_to_the_face": {"S–W": {"for_each_molecule": 2.9, "mean_Å": 2.48}}, "share_of_the_face_hidden_from_above": 0.99, "widest_opening_from_above_Å": 0.4, "widest_opening_with_one_missing_Å": 3.0, "energy_of_adding_the_first_eV": {"r²SCAN+rVV10": -2.84, "rev-vdW-DF2": -2.58, "optB88-vdW": -2.56, "spread": "0.28 eV (10%)"}, "loss_by_heat": {"equation": "C₄H₉S* → C₄H₉* + S*", "doubts": ["Some of these results are doubtful; see the notes after them."], "vibrations": "calculated and estimated", "notes_on_the_results": {"doubts": ["By r²SCAN+rVV10 at 250 °C its product mostly falls back, so its rate of crossing is an upper limit on its decomposing by this path.", "In C₄H₉S* → C₄H₉* + S* nothing was followed to the gas. Its products were reached by no joined path, and may still lie far above their lowest places. So the molecule may decompose nearly as fast as it crosses that top.", "Its reaction energy is that of a lower form of the product, to which no way was calculated.", "The layer is crowded, in that its weakest molecule gains 0.6 eV less than a lone one in r²SCAN+rVV10. Any one molecule's loss can relieve that, so a fast loss may only thin the layer."]}}, "loss_by_H₂O": {"equation": "C₄H₉S* + H₂O → BuSH + OH*", "doubts": ["Some of these results are doubtful; see the notes after them."], "note": "In r²SCAN+rVV10 its top is crossed far faster than this, and the rate is set by the escape of what leaves.", "vibrations": "calculated", "notes_on_the_results": {"doubts": ["This is of H₂O's binding. The face has rearranged under the bound molecule, in that 1 of its W–S bonds parted. The binding includes that, and no barrier to it was searched for.", "The layer is crowded, in that its weakest molecule gains 0.6 eV less than a lone one in r²SCAN+rVV10. Any one molecule's loss can relieve that, so a fast loss may only thin the layer."]}}}, "GaN": {"form": "a layer of C₄H₉S from BuSH, held by S–Ga bonds, in place of some of the face's OH (BuSH + OH* → C₄H₉S* + H₂O)", "doubts": ["Some of these results are doubtful; see the notes after them."], "molecules_in_the_cell": 3, "molecules_per_nm2": 2.9, "height_Å": 5.8, "bonds_to_the_face": {"S–Ga": {"for_each_molecule": 1.0, "mean_Å": 2.28}}, "share_of_the_face_hidden_from_above": 0.63, "widest_opening_from_above_Å": 5.4, "widest_opening_with_one_missing_Å": 5.8, "face's_protons_left_in_the_cell": {"O–H": 12}, "energy_of_adding_the_first_eV": {"r²SCAN+rVV10": -0.26, "rev-vdW-DF2": -0.26, "optB88-vdW": -0.32, "HSE06-D3(BJ)": -0.46, "ωB97M-V": -0.26, "spread": "0.20 eV (77%)"}, "notes_on_the_results": {"doubts": ["By r²SCAN+rVV10 this form wouldn't be taken up in 100 s at 100 Pa and then stay for a second, between 100 and 300 °C, so the layer may not form.", "The layer that we call full hides 63% of the face, not counting the face's own groups, and has an opening 5.4 Å wide. Molecules in another form might fill that."]}}}, "precursor_on_a_full_layer": {"W(110)": {"note": "These take the layer as given, though r²SCAN+rVV10 doesn't show it to stay at 150 or 250 or 350 °C.", "cell": "1.48 nm², with 210 atoms in the slab and its layer, 2×2 k-points and a cutoff of 510 eV", "whole_molecule": {"held_by": "no bond or hydrogen bond, going by distances", "shortest_distances_Å": {"its H to an inhibitor's H": 2.23}, "height_of_its_Hf_above_the_undisturbed_layer's_highest_heavy_atom_Å": 4.3, "bader_charge_of_the_bound_molecule_e": 0.01, "binding_energy_eV": {"r²SCAN+rVV10": -0.49, "rev-vdW-DF2": -0.42, "optB88-vdW": -0.67, "spread": "0.25 eV (51%)"}, "vibrations": "estimated", "desorption": {"log10_rate_constant_per_second": {"r²SCAN+rVV10": ["at once", "at once", "at once"], "rev-vdW-DF2": ["at once", "at once", "at once"], "optB88-vdW": [12.4, "at once", "at once"]}}}}, "GaN": "It wasn't calculated, since this layer isn't shown to stay at any of these temperatures, by any of the methods."}, "precursor_on_a_layer_with_one_molecule_missing": {"W(110)": {"note": "These take the layer as given, though r²SCAN+rVV10 doesn't show it to stay at 150 or 250 or 350 °C.", "cell": "1.48 nm², with 196 atoms in the slab and its layer, 2×2 k-points and a cutoff of 510 eV", "whole_molecule": {"held_by": "no bond or hydrogen bond, going by distances", "shortest_distances_Å": {"its N to an inhibitor's H": 2.6}, "height_of_its_Hf_above_the_undisturbed_layer's_highest_heavy_atom_Å": 3.1, "bader_charge_of_the_bound_molecule_e": 0.01, "binding_energy_eV": {"r²SCAN+rVV10": -0.66, "rev-vdW-DF2": -0.57, "optB88-vdW": -0.87, "spread": "0.30 eV (45%)"}, "vibrations": "estimated", "desorption": {"log10_rate_constant_per_second": {"r²SCAN+rVV10": [12.6, "at once", "at once"], "rev-vdW-DF2": ["at once", "at once", "at once"], "optB88-vdW": [10.1, 11.8, 13.0]}}}, "fastest_reaction_by_r²SCAN+rVV10_at_250_C": {"equation": "Hf(NMe₂)₄ → C₈H₂₃HfN₄* + H*, by C–H scission", "doubts": ["Its way in between the inhibitors wasn't followed all the way from the gas, and may have a higher point.", "Some of these results are doubtful; see the notes after them."], "sort": "scission of one of its C–H bonds", "lengths_at_its_top_Å": {"C–H, parting": 1.94}, "reaction_energy_eV": {"r²SCAN+rVV10": 0.34, "rev-vdW-DF2": 0.52, "optB88-vdW": 0.22, "spread": "0.30 eV (88%)"}, "vibrations": "estimated", "log10_prefactor_per_second_at_250_C": 8.5, "notes_on_the_results": {"doubts": ["Its saddle wasn't followed down to the reactants and the products.", "Its product has a HfC₈H₂₃N₄ with no bond to the face or the layer. Whether that would stay wasn't calculated.", "The search met a form of the layer that lies 0.20 eV below the one that it was given, and its energies count from that."]}}, "notes_on_the_results": {"doubts": ["The search met a form of the layer that lies 0.20 eV below the one that it was given, and its energies count from that."]}}, "GaN": "It wasn't calculated, since this layer isn't shown to stay at any of these temperatures, by any of the methods."}, "comparison": {"about": "These are calculated steps on ideal slabs, and no forecast of whether or where a film grows, even where the methods agree. A rule that we built on such steps called 22 of 50 published cases of selective deposition rightly (44%), where always saying “no selectivity” gets 25. What follows comes from the same states as the rates above. The precursor's uptake is how often an empty site gains it for at least a second. Where the bound molecule stays that long, every collision is assumed to count, less any that a calculated saddle before that state turns back. Otherwise it's the collisions times the chance of its likeliest reaction that leaves its central atom there. It has a range where a product can fall back or carry that atom off, or where the whole molecule, if it ignored its neighbours, would fill most sites but leaves within a second, as the further step that uses that state up takes a second or no time. Where r²SCAN+rVV10 has a by-product leave within that second, its calculated exit is the further step, and gives no range. By our own criterion the inhibitor stays where a lone molecule takes the layer's form within 100 s at 100 Pa, and then can't return to the gas within a second. A form that loses an H to a metal, or an acidic one to a bare metallic nitride's N or a metal's adsorbed O (whose hop to the metal is assumed), stays instead unless it's over 0.2 eV uphill in free energy, with that H adsorbed or gone as H₂ at 0.1 Pa, and always where we lack the H's energy. The layer is then taken to be complete, unless heat removes one of its molecules, or takes one over the top of a scission on a metal (other than a β hydrogen's), within a second, which may only thin it, and the precursor then has no rate. Nor has it where a form that wouldn't last crosses such a top, or loses one of two fragments other than H, sooner than it returns to the gas. Otherwise, where no form stays the surface is taken to be clean, though a few molecules may still break there, and where only another form does, whose layer wasn't calculated, the precursor has no rate. A layer is full by our own cut-off on what a further molecule gains, and a missing molecule's site is as it was before the inhibitor came. Further bonds, cross-links and reactions of a molecule's leftover ligands are left out, and only a few sorts of loss were searched. A form that has given off a by-product is assumed not to return, though on a hydroxylated oxide it might, by taking a neighbouring OH's proton.", "the_inhibitor's_fate": {"W(110)": {"r²SCAN+rVV10": ["thins or decomposes", "thins or decomposes", "thins or decomposes"], "rev-vdW-DF2": ["thins or decomposes", "thins or decomposes", "thins or decomposes"], "optB88-vdW": ["thins or decomposes", "thins or decomposes", "thins or decomposes"]}, "GaN": {"r²SCAN+rVV10": ["reacts too slowly to stay", "reacts too slowly to stay", "reacts too slowly to stay"], "rev-vdW-DF2": ["reacts too slowly to stay", "reacts too slowly to stay", "reacts too slowly to stay"], "optB88-vdW": ["reacts too slowly to stay", "reacts too slowly to stay", "reacts too slowly to stay"], "HSE06-D3(BJ)": ["reacts too slowly to stay", "reacts too slowly to stay", "reacts too slowly to stay"], "ωB97M-V": ["reacts too slowly to stay", "reacts too slowly to stay", "reacts too slowly to stay"]}}, "log10_of_the_precursor's_uptake_on_W(110)_over_that_on_GaN": {"without the inhibitor": {"r²SCAN+rVV10": [0.9, 2.6, 3.8], "rev-vdW-DF2": [4.6, 5.6, 6.3], "optB88-vdW": [0.5, 2.2, 3.5], "spread": [4.1, 3.4, 2.8]}}, "at_250_C": {"without the inhibitor": "By r²SCAN+rVV10, on W(110) the precursor binds by 4.0 eV and stays, and is assumed to be taken up at every collision, which is an upper limit, as any barrier on its way in is left out. On GaN the precursor is taken up by reacting (O–H* + Hf(NMe₂)₄ → O–Hf(NMe₂)₃* + HNMe₂, with further changes of bonds), at about 10^2 s⁻¹. On GaN that reaction may have an easier way than the one that is given, so the rate may be too low. On GaN a reaction whose path wasn't found could be faster. Its calculated uptake is at least tenfold faster on W(110) by all 3 methods. It's over 1 s⁻¹ on both by r²SCAN+rVV10 and optB88-vdW."}}, "run_times": {"about": "Measured hours of all the calculations that this pair draws on, most of which other records share. A card is a GPU.", "programs": ["dft", "dft", "PET-MAD-S 1.6.0", "dft-python", "simple-dftd3 1.7"], "r²SCAN+rVV10": {"core_hours": 2171.14}, "rev-vdW-DF2": {"core_hours": 255.43}, "optB88-vdW": {"core_hours": 263.31}, "HSE06-D3(BJ)": {"core_hours": 190.28, "card_hours": 0.01}, "ωB97M-V": {"core_hours": 348.6}, "searches, and other runs": {"core_hours": 756.61, "card_hours": 0.22}}}